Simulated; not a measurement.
{"reaction": "[Si(C₃H₂O₄)(OH)₃]⁻ + C₃H₄O₄ ⇌ [Si(C₃H₂O₄)₂(OH)(H₂O)]⁻ + H₂O", "what": "Exchange of hydroxide, oxide or water for C₃H₄O₄, to give Si(IV) with 2 × malonate, at a net charge of −1", "ligand": {"name": "malonate", "as_a_neutral_molecule": "C₃H₄O₄", "SMILES_without_its_movable_protons,_and_with_its_donors_numbered": "[O-:1]C(=[O:2])CC([O-:3])=[O:4]"}, "about": "An equilibrium in water at 25 °C and infinite dilution, of the sort that decides what wet etches, cleans and polishes dissolve and keep in solution. A complex here has one central atom, and is given in its lowest form found, with whatever number of bound waters that has. Ions and ligands are crossed to fill series, so many of these species would really precipitate, polymerise or react further, or form too slowly to be seen, and none of that is considered.", "series": ["Exchange of hydroxide, oxide or water for C₃H₄O₄, to give M(IV) with 2 × malonate, at a net charge of −1", "Exchange of hydroxide, oxide or water for L, with a charge of 0, to give Si(IV) with 2 × L, at a net charge of −1", "Exchange of hydroxide, oxide or water for C₃H₄O₄, to give Si(IV) with n × malonate, at a net charge of −1", "Exchange of hydroxide, oxide or water for C₃H₄O₄, to give Si(IV) with 2 × malonate, at a net charge of q"], "method": {"solvent": "There are two models of the water, both inside a continuum. The fuller one gives each solute 12 explicit outer waters, beyond any that are bound to its centre. The other has no outer waters. The continuum has no hydrogen bonds, and hydrates small or highly charged ions too weakly, so without outer waters a reaction that neutralises charge is often too favourable by many powers of ten.", "structures": "The learned potential OrbMol-v2, with a cheap continuum and corrections from DFT, searched the number of bound waters, the donors, the protons' places, the shape and the conformation. The lowest forms were then relaxed in B3LYP-D4 by PySCF, in C-PCM water with SMD's radii, with def2-SVP on H to F, def2-TZVP on heavier atoms (less the main groups' f functions), and diffuse functions on N, chalcogens and halogens. They were ranked by their free energy in ωB97M-V, the main method, less 8 kJ/mol for each bound water, which is our estimate of its gain from outer waters. The lowest was given outer waters, as were any close second and any likely form with one or two more bound waters, which may last only among outer ones. The lowest of those was then taken, by that method and the potential's vibrations, or by DFT's own where those were in doubt. It's used in every method. The model with no outer waters uses the form from which that cluster was begun, which needn't be its own lowest. Except under its clusters, a species is described below as it is with no outer waters.", "outer_waters": "The learned potential searched about 250 arrangements of the outer waters on that form, and B3LYP-D4 relaxed the whole of the likeliest cluster in which the solute keeps its protons and ligands. Its vibrations are from one-sided differences of DFT's forces, less the potential's estimate of their anharmonic error. A solute X has the chemical potential of X(H₂O)₁₂, less that of (H₂O)₁₂ at a twelfth of the liquid's concentration. One minimum so stands for the liquid's many arrangements. Bound waters may come off as it relaxes, which leaves more than 12 outer ones, and those further ones are subtracted at water's own chemical potential. The solute's conformation isn't searched again among the waters, so it may keep an inner hydrogen bond that they would really open. A free ligand, or an ion with only water's ligands, usually has the mean of two or three independent searches. Any CCSD(T) value with outer waters is ωB97M-V's, plus what CCSD(T) changes in the reaction without them, in which each proton is for this counted as H₃O⁺ less H₂O. There is none if a species has another form among the waters.", "free_energies": "All methods share the terms for nuclear motion: a rigid rotor with B3LYP-D4's unscaled harmonic vibrations, from differences of its forces, with Grimme's free-rotor entropy for modes under about 100 cm⁻¹. Small imaginary wavenumbers, which waters' nearly free turns often give, count as real. The terms include the spin's multiplicity and the symmetry number, which for a complex and its clusters is that of its donors on the nearest ideal polyhedron, halved if it's chiral and its ligand isn't. A linear complex has the whole molecule's, if that is larger. Other forms, conformers and orbital degeneracy aren't counted. Solutes are at 1 mol/L, and water is the pure liquid.", "open_forms": "Where one of the free ligand's lowest forms was closed by a hydrogen bond from an acidic OH, its open conformers were searched too, and the lowest was also given outer waters, unless it lay far higher.", "energies": "Final energies are single points by PySCF, in the def2-TZVPD basis with density fitting, in SMD's continuum of water at 25 °C, with SMD18's radii for Br and I and at least 2 Å for each metal. Elements past Kr have def2's scalar-relativistic core potentials, and there is no other relativity, no spin–orbit coupling and no counterpoise correction. The second continuum is C-PCM, with 1.2 times the van der Waals radii (1.32 Å for H, and at least 2.4 Å for metals) and no surface tensions. The values in a vacuum are on the same structures. There most ions with two or more negative charges don't bind their last electrons, which only the basis holds in. CCSD(T) is a composite estimate of its basis limit in a vacuum, with ωB97M-V's solvation energy added: Hartree–Fock in quadruple zeta, MP2's correlation extrapolated from triple and quadruple zeta (both by PySCF), and Psi4's DLPNO-CCSD(T) less its local MP2 in triple zeta, with its normal cut-offs, but for a tight one on pairs and looser ones on triples. The bases are jun-cc-pV(n+d)Z for H, B to F and Al to Cl, cc-pwCVnZ for the d block, and aug-cc-pwCVnZ less its highest diffuse shell for the heavier p block, with core potentials from Cu on. The d block's outer cores and the heavier p block's d shells are correlated, and other cores are frozen. On 14 small reactions of ours, the local approximation was 0.014 eV (0.6% of their mean size) from canonical CCSD(T) on average, and at most 0.04 eV (3%), and bound every complex a little too weakly.", "water": "With outer waters, a water molecule's chemical potential is the step from (H₂O)₁₂ to (H₂O)₁₃, by the means of about 16 searches of each. Without them, it's that of one molecule in the continuum, at 55.34 mol/L.", "properties": "Charges, spins and Wiberg's bond orders are of ωB97M-V's orbitals in SMD, in intrinsic atomic orbitals that are built on the free atoms' Hartree–Fock orbitals. The frontier levels are that calculation's too, where the lowest empty one is often a diffuse state, and the dipole is about the centre of mass.", "tests": "Of 464 species that were searched again with twice the starts, 13 came out over 14 kJ/mol lower with outer waters, which is 2.5 powers of ten in a constant, and 13 as much higher. The largest fall was 25 kJ/mol. Of 925 searches of outer waters on ions that had several, 1 ended over 25 kJ/mol above their middle one, or the lower of two. Such a stray is left out, but wouldn't be noticed in a complex with a ligand, which nearly always has only one. In 189 reactions with no outer waters, ωB97M-V/def2-QZVPPD was 2.9 kJ/mol from the main method on average (4.2% of their free energies' mean size). In 189 reactions with no outer waters, ωB97M-V by Psi4 was 0.9 kJ/mol from the main method on average (1.3% of their free energies' mean size).", "runs": "The runs below include those on rival forms, whose warnings needn't apply to the forms that are used."}, "results": [{"model": "with 12 outer waters", "equation": "[Si(C₃H₂O₄)(OH)₃]⁻ + C₃H₄O₄ ⇌ [Si(C₃H₂O₄)₂(OH)(H₂O)]⁻ + H₂O", "known_error": "We found too few measured constants of this sort to check it. As a rough guide, this is the check of our binding constants. Against 553 binding constants that were measured, or follow from measured constants, ωB97M-V's values with 12 outer waters were 2.5 powers of ten off on average (50% of their mean size), with a mean error of +1.8.", "scatter": "Independent searches of one solute's outer waters scatter by about 6 kJ/mol, which here is a standard deviation of about 1.5 in the value.", "log₁₀ K of exchange": {"ωB97M-V": 2.9, "PBE0-D3(BJ)": 1.7, "r²SCAN-D4": 1.2, "CCSD(T)": 2.0}, "agreement": "The 4 methods agree in sign, and span 1.7, or 59% of ωB97M-V's value. They share the structures and the model of the water, whose errors aren't in that spread."}, {"model": "with no outer waters", "equation": "[Si(C₃H₂O₄)(OH)₃]⁻ + C₃H₄O₄ ⇌ [Si(C₃H₂O₄)₂(OH)(H₂O)]⁻ + H₂O", "known_error": "We found too few measured constants of this sort to check it. As a rough guide, this is the check of our binding constants. Against 553 binding constants that were measured, or follow from measured constants, ωB97M-V's values with no outer waters were 9.3 powers of ten off on average (185% of their mean size), with a mean error of +9.3.", "log₁₀ K of exchange": {"ωB97M-V": 0.2, "PBE0-D3(BJ)": -0.2, "r²SCAN-D4": 0.0, "LC-ωPBE-D3(BJ)": 0.8, "CCSD(T)": -0.7}, "agreement": "The 5 methods differ in sign, and span 1.5. They share the structures and the model of the water, whose errors aren't in that spread.", "in_another_continuum": {"ωB97M-V in C-PCM": -0.7}}], "free_energy's_parts_kJ_per_mol": {"ωB97M-V energy in a vacuum": -25.8, "ωB97M-V SMD solvation": -1.4, "B3LYP-D4 nuclear motion, with spin and symmetry": 26.1, "total with no outer waters": -1.1, "ωB97M-V change to the model with outer waters": -15.4, "total with 12 outer waters": -16.5}, "species": [{"species": "[Si(C₃H₂O₄)(OH)₃]⁻", "spin": "singlet", "coordination_number": 5, "shape": "trigonal bipyramidal", "opposite_each_other": ["OH and carboxyl O of C₃H₂O₄"], "bonds_to_the_centre": [{"donor": "carboxyl O of C₃H₂O₄", "B3LYP-D4_lengths_Å": [1.731, 1.875], "ωB97M-V_bond_orders": [0.55, 0.43]}, {"donor": "OH", "B3LYP-D4_lengths_Å": [1.668, 1.672, 1.714], "ωB97M-V_bond_orders": [0.72, 0.71, 0.62]}], "ωB97M-V_charges_e": {"Si": 1.88, "C₃H₂O₄": -1.29, "OH, on average": -0.53}, "most_positive_proton": {"on": "O", "ωB97M-V_charge_e": 0.408, "B3LYP-D4_bond_length_Å": 0.968}, "ωB97M-V_levels_eV": {"highest filled": -10.212, "lowest empty": 0.779}, "ωB97M-V_dipole_D": 4.2, "ωB97M-V_SMD_solvation_energy_kJ_per_mol": -255.8, "CCSD_T1_diagnostic": 0.0151, "B3LYP-D4_zero_point_energy_kJ_per_mol": 261.9, "symmetry_number": 1, "searched": {"relaxations by the learned potential": 660, "constitutions ranked by DFT": 42, "forms that DFT began to relax": 11}, "other_forms": [{"form": "[Si(C₃H₂O₄)(OH)₃]⁻", "spin": "singlet", "shape": "tetrahedral", "donors": {"carboxyl O of C₃H₂O₄": 1, "OH": 3}, "free_energy_above_it_with_no_outer_waters_kJ_per_mol": {"ωB97M-V": 4.1, "PBE0-D3(BJ)": 1.6, "r²SCAN-D4": 0.9, "LC-ωPBE-D3(BJ)": 5.9}}], "forms_compared_with_outer_waters": {"about": "Each is from its own search, and as DFT left it. Their free energies are by ωB97M-V and the learned potential's vibrations, and are unsure by about 10 kJ/mol. ", "forms": [{"form": "[Si(C₃H₂O₄)(OH)₃]⁻", "spin": "singlet", "shape": "trigonal bipyramidal", "donors": {"carboxyl O of C₃H₂O₄": 2, "OH": 3}, "free_energy_kJ_per_mol": 0}, {"form": "[Si(C₃H₂O₄)(OH)₃]⁻", "spin": "singlet", "shape": "tetrahedral", "donors": {"carboxyl O of C₃H₂O₄": 1, "OH": 3}, "free_energy_kJ_per_mol": 24}]}, "its_clusters_with_outer_waters": [{"hydrogen_bonds_given_to_the_outer_waters": 3, "hydrogen_bonds_taken_from_them": 7, "ωB97M-V_charge_on_them_e": -0.21, "B3LYP-D4_bonds_to_the_centre_Å": {"carboxyl O of C₃H₂O₄": [1.732, 1.868], "OH": [1.657, 1.666, 1.722]}, "ωB97M-V_chemical_potential_less_that_with_no_outer_waters_kJ_per_mol": -12.4}]}, {"species": "C₃H₄O₄", "spin": "singlet", "the_ligands'_movable_protons_are_on": {"carboxyl O": 2}, "most_positive_proton": {"on": "O", "ωB97M-V_charge_e": 0.434, "B3LYP-D4_bond_length_Å": 0.977}, "ωB97M-V_most_negative_donor's_charge_e": -0.59, "ωB97M-V_levels_eV": {"highest filled": -10.992, "lowest empty": 0.852}, "ωB97M-V_dipole_D": 4.01, "ωB97M-V_SMD_solvation_energy_kJ_per_mol": -56.5, "CCSD_T1_diagnostic": 0.0157, "B3LYP-D4_zero_point_energy_kJ_per_mol": 200.4, "symmetry_number": 1, "searched": {"relaxations by the learned potential": 352, "constitutions ranked by DFT": 2, "forms that DFT began to relax": 8}, "other_forms": [{"form": "C₃H₄O₄", "spin": "singlet", "the_ligands'_movable_protons_are_on": {"carboxyl O": 2}, "conformation": "closed by a hydrogen bond from an acidic OH to another of its oxygens", "free_energy_above_it_with_no_outer_waters_kJ_per_mol": {"ωB97M-V": -3.6, "PBE0-D3(BJ)": -7.9, "r²SCAN-D4": -8.0, "LC-ωPBE-D3(BJ)": -5.3}}], "forms_compared_with_outer_waters": {"about": "Each is from its own search, and as DFT left it. Their free energies are by ωB97M-V and the learned potential's vibrations, and are unsure by about 10 kJ/mol. ", "forms": [{"form": "C₃H₄O₄", "spin": "singlet", "the_ligands'_movable_protons_are_on": {"carboxyl O": 2}, "free_energy_kJ_per_mol": 0}, {"form": "C₃H₄O₄", "spin": "singlet", "the_ligands'_movable_protons_are_on": {"carboxyl O": 2}, "conformation": "closed by a hydrogen bond from an acidic OH to another of its oxygens", "free_energy_kJ_per_mol": 7}]}, "its_clusters_with_outer_waters": [{"hydrogen_bonds_given_to_the_outer_waters": 2, "hydrogen_bonds_taken_from_them": 4, "ωB97M-V_charge_on_them_e": 0.11, "ωB97M-V_chemical_potential_less_that_with_no_outer_waters_kJ_per_mol": 4.6}, {"hydrogen_bonds_given_to_the_outer_waters": 2, "hydrogen_bonds_taken_from_them": 5, "ωB97M-V_charge_on_them_e": 0.05, "ωB97M-V_chemical_potential_less_that_with_no_outer_waters_kJ_per_mol": -3.6}, {"hydrogen_bonds_given_to_the_outer_waters": 2, "hydrogen_bonds_taken_from_them": 3, "ωB97M-V_charge_on_them_e": 0.13, "ωB97M-V_chemical_potential_less_that_with_no_outer_waters_kJ_per_mol": 4.9}]}, {"species": "[Si(C₃H₂O₄)₂(OH)(H₂O)]⁻", "spin": "singlet", "coordination_number": 6, "shape": "octahedral", "opposite_each_other": ["H₂O and carboxyl O of C₃H₂O₄", "OH and carboxyl O of C₃H₂O₄", "carboxyl O of C₃H₂O₄ and carboxyl O of C₃H₂O₄"], "bonds_to_the_centre": [{"donor": "carboxyl O of C₃H₂O₄", "B3LYP-D4_lengths_Å": [1.768, 1.771, 1.778, 1.791], "ωB97M-V_bond_orders": [0.52, 0.51, 0.51, 0.5]}, {"donor": "OH", "B3LYP-D4_lengths_Å": [1.69], "ωB97M-V_bond_orders": [0.65]}, {"donor": "H₂O", "B3LYP-D4_lengths_Å": [1.945], "ωB97M-V_bond_orders": [0.35]}], "ωB97M-V_charges_e": {"Si": 1.83, "C₃H₂O₄, on average": -1.26, "OH": -0.54, "H₂O": 0.24}, "most_positive_proton": {"on": "O", "ωB97M-V_charge_e": 0.45, "B3LYP-D4_bond_length_Å": 0.973}, "ωB97M-V_levels_eV": {"highest filled": -10.237, "lowest empty": 0.779}, "ωB97M-V_dipole_D": 6.69, "ωB97M-V_SMD_solvation_energy_kJ_per_mol": -283.0, "CCSD_T1_diagnostic": 0.0158, "B3LYP-D4_zero_point_energy_kJ_per_mol": 403.1, "symmetry_number": 0.5, "searched": {"relaxations by the learned potential": 308, "constitutions ranked by DFT": 30, "forms that DFT began to relax": 9}, "other_forms": [{"form": "[Si(C₃H₂O₄)(C₃H₃O₄)(OH)₂]⁻", "spin": "singlet", "shape": "trigonal bipyramidal", "donors": {"carboxyl O of C₃H₂O₄": 2, "carboxyl O of C₃H₃O₄": 1, "OH": 2}, "the_ligands'_movable_protons_are_on": {"carboxyl O": 1}, "free_energy_above_it_with_no_outer_waters_kJ_per_mol": {"ωB97M-V": -9.3, "PBE0-D3(BJ)": -18.1, "r²SCAN-D4": -16.5, "LC-ωPBE-D3(BJ)": -9.3}}, {"form": "[Si(C₃H₂O₄)₂(OH)]⁻", "spin": "singlet", "shape": "trigonal bipyramidal", "donors": {"carboxyl O of C₃H₂O₄": 4, "OH": 1}, "free_energy_above_it_with_no_outer_waters_kJ_per_mol": {"ωB97M-V": -8.2, "PBE0-D3(BJ)": -14.0, "r²SCAN-D4": -9.2, "LC-ωPBE-D3(BJ)": -10.3}}], "B3LYP-D4_harmonic_wavenumbers_cm⁻¹": "53 57 67 98 116 131 155 202 238 240 270 276 290 319 340 352 364 390 395 400 431 442 463 466 495 524 567 570 575 642 645 728 760 771 811 818 825 934 969 971 973 985 993 1002 1174 1179 1295 1301 1316 1328 1366 1377 1384 1410 1568 1682 1686 1710 1734 3053 3055 3162 3165 3716 3792 3832", "B3LYP-D4_atoms_Å": "Si 0.000 0.000 0.000; O -1.407 0.541 0.929; C -1.469 1.428 1.887; O -2.520 1.653 2.479; C -0.194 2.159 2.259; C 0.771 2.432 1.123; O 0.859 1.536 0.173; O 1.462 3.444 1.109; H -0.438 3.094 2.774; H 0.341 1.514 2.978; O 0.663 -0.656 1.528; C 1.906 -0.876 1.878; O 2.188 -1.279 3.000; C 2.979 -0.588 0.851; C 2.594 -0.898 -0.580; O 1.351 -0.687 -0.929; O 3.420 -1.316 -1.384; H 3.180 0.498 0.898; H 3.905 -1.109 1.115; O -0.819 0.378 -1.430; O -0.845 -1.751 -0.077; H -0.315 0.185 -2.231; H -0.947 -2.230 0.764; H -1.705 -1.764 -0.532", "forms_compared_with_outer_waters": {"about": "Each is from its own search, and as DFT left it. Their free energies are by ωB97M-V and the learned potential's vibrations, and are unsure by about 10 kJ/mol. ", "forms": [{"form": "[Si(C₃H₂O₄)₂(OH)(H₂O)]⁻", "spin": "singlet", "shape": "octahedral", "donors": {"carboxyl O of C₃H₂O₄": 4, "OH": 1, "H₂O": 1}, "free_energy_kJ_per_mol": 0}, {"form": "[Si(C₃H₂O₄)(C₃H₃O₄)(OH)₂]⁻", "spin": "singlet", "shape": "trigonal bipyramidal", "donors": {"carboxyl O of C₃H₂O₄": 2, "carboxyl O of C₃H₃O₄": 1, "OH": 2}, "the_ligands'_movable_protons_are_on": {"carboxyl O": 1}, "free_energy_kJ_per_mol": 32}]}, "its_clusters_with_outer_waters": [{"hydrogen_bonds_given_to_the_outer_waters": 3, "hydrogen_bonds_taken_from_them": 8, "ωB97M-V_charge_on_them_e": -0.14, "B3LYP-D4_bonds_to_the_centre_Å": {"carboxyl O of C₃H₂O₄": [1.776, 1.783, 1.799, 1.799], "OH": [1.696], "H₂O": [1.835]}, "ωB97M-V_chemical_potential_less_that_with_no_outer_waters_kJ_per_mol": -34.9}], "the_first_cluster's_B3LYP-D4_atoms_Å": "Si 0.000 0.000 0.000; O -1.486 0.099 0.980; C -1.729 0.715 2.086; O -2.815 0.568 2.664; C -0.652 1.590 2.681; C 0.308 2.226 1.697; O 0.573 1.600 0.591; O 0.847 3.301 1.968; H -1.101 2.359 3.319; H -0.045 0.938 3.335; O 0.778 -0.791 1.416; C 2.015 -0.793 1.797; O 2.341 -1.274 2.888; C 3.044 -0.158 0.893; C 2.732 -0.198 -0.585; O 1.487 -0.167 -0.958; O 3.644 -0.237 -1.414; H 3.096 0.908 1.176; H 4.033 -0.589 1.083; O -0.847 0.661 -1.312; O -0.515 -1.697 -0.469; H -0.357 0.808 -2.157; H -0.573 -2.408 0.285; H -1.416 -1.688 -0.909; O -3.523 -3.630 1.440; H -3.854 -2.710 1.298; H -3.857 -3.887 2.312; O 0.326 1.183 -3.713; H 1.207 0.754 -3.857; H -0.235 0.856 -4.432; O -4.313 -1.047 0.928; H -5.258 -0.843 1.005; H -3.853 -0.450 1.565; O 0.081 -2.747 3.805; H 0.839 -2.161 3.590; H -0.626 -2.159 4.155; O -0.791 -3.493 1.312; H -0.472 -3.220 2.210; H -1.774 -3.573 1.397; O 4.962 2.381 2.499; H 4.375 2.855 1.857; H 5.480 3.079 2.927; O -2.922 -1.202 -1.519; H -2.470 -0.339 -1.623; H -3.469 -1.103 -0.708; O -2.309 2.887 -0.679; H -1.796 2.078 -0.923; H -3.224 2.676 -0.913; O 3.518 0.942 4.407; H 3.191 0.150 3.944; H 4.013 1.446 3.720; O 2.818 0.072 -4.026; H 2.777 -0.809 -4.429; H 3.123 -0.086 -3.099; O 3.282 3.601 0.699; H 3.465 4.546 0.586; H 2.378 3.559 1.093; O -2.043 -1.227 4.822; H -2.759 -1.830 5.074; H -2.441 -0.632 4.158"}], "run_times": ["a search by a learned potential (OrbMol-v2, with a cheap continuum), with single points by B3LYP-D4 in C-PCM water in PySCF (22 atoms): 182 s on 16 vCPUs (Intel Xeon).", "relaxation of the likeliest forms by B3LYP-D4 in C-PCM water, in PySCF, 2 runs (19 atoms): 102 to 478 s each on 8 vCPUs (AMD EPYC).", "a search by a learned potential (OrbMol-v2, with a cheap continuum), with single points and forces by B3LYP-D4 in C-PCM water in PySCF, 3 runs (22 to 30 atoms): 282 to 1,605 s each on 16 vCPUs (AMD EPYC, Intel Xeon).", "a search by a learned potential (OrbMol-v2, with a cheap continuum), with single points by B3LYP-D4 in C-PCM water in PySCF, 2 runs (3 to 11 atoms): 18 to 197 s each on 8 vCPUs (AMD EPYC).", "relaxation of the likeliest forms by B3LYP-D4 in C-PCM water, in PySCF, 3 runs (3 to 11 atoms): 17 to 144 s each on 4 vCPUs (AMD EPYC).", "vibrations by B3LYP-D4 in C-PCM water, in PySCF, 3 runs (3 to 11 atoms): 5 to 209 s each on 4 vCPUs (AMD EPYC).", "def2-TZVPD single points in PySCF, in four functionals in SMD water, and in ωB97M-V also in C-PCM and a vacuum, 10 runs (3 to 16 atoms): 11 to 423 s each on 4 vCPUs (AMD EPYC, Intel Xeon).", "vibrations by B3LYP-D4 in C-PCM water, in PySCF, 5 runs (16 to 24 atoms): 204 to 876 s each on 16 vCPUs (AMD EPYC, Intel Xeon).", "a search for forms with more bound waters by a learned potential (OrbMol-v2, with a cheap continuum), with single points by B3LYP-D4 in C-PCM water in PySCF, 2 runs (19 to 27 atoms): 59 to 103 s each on 8 vCPUs (AMD EPYC, Intel Xeon).", "a search of outer waters by a learned potential (OrbMol-v2, with a cheap continuum), 10 runs (47 to 60 atoms): 757 to 1,237 s each on 32 vCPUs (AMD EPYC, Intel Xeon).", "relaxation with outer waters by B3LYP-D4 in C-PCM water, in PySCF, 8 runs (47 to 52 atoms): 398 to 950 s each on 16 vCPUs (AMD EPYC, Intel Xeon).", "def2-TZVPD single points in PySCF, in three functionals in SMD water, 4 runs (52 to 60 atoms): 686 to 1,406 s each on 32 vCPUs (AMD EPYC, Intel Xeon).", "vibrations with outer waters by B3LYP-D4 in C-PCM water, in PySCF, 9 runs (47 to 60 atoms): 1,729 to 3,287 s each on 32 vCPUs (AMD EPYC, Intel Xeon).", "a search by a learned potential (OrbMol-v2, with a cheap continuum), with single points and forces by B3LYP-D4 in C-PCM water in PySCF (11 atoms): 156 s on 8 vCPUs (AMD EPYC).", "def2-TZVPD single points in PySCF, in three functionals in SMD water, 6 runs (47 atoms): 655 to 1,094 s each on 16 vCPUs (AMD EPYC, Intel Xeon).", "relaxation of the likeliest forms by B3LYP-D4 in C-PCM water, in PySCF (27 atoms): 704 s on 16 vCPUs (AMD EPYC).", "def2-TZVPD single points in PySCF, in four functionals in SMD water, and in ωB97M-V also in C-PCM and a vacuum, 4 runs (21 to 27 atoms): 605 to 1,368 s each on 8 vCPUs (AMD EPYC).", "relaxation with outer waters by B3LYP-D4 in C-PCM water, in PySCF, 2 runs (60 atoms): 732 to 1,071 s each on 32 vCPUs (AMD EPYC, Intel Xeon)."]}